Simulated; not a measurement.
{"material": "Rh(111) on AlF₃(11−20) (rhombohedral trifluoride structure)", "family": "metal films on oxides and halides", "design": {"metal": "Rh(111)", "substrate": "AlF3(11-20)"}, "interface": "Rh(111) on AlF₃(11−20) (rhombohedral trifluoride structure)", "metal_structure": "fcc", "model": "A clean film on a clean face, at 0 K. It is strained to a common cell with at least six of its atoms to a layer, and never to a smaller one or a multiple of that, even where the two lattices match, so it usually meets the face at many different sites. The work of adhesion is the work to part them, or twice the metal's surface energy if that is less. The contact angle follows from it by the Young–Dupré equation.", "method": "r²SCAN+rVV10 with PAW at 450 eV, in the DFT code. The learned potential PET-MAD searched for the face's reconstruction and the film's placing, and DFT relaxed the lowest that it found, with the ceramic's lower half held and the film's outer layers rigid. There is no dipole correction. Each material's crystal and surface energy, and an insulator's band edges, were calculated once beforehand, and aren't among this design's timed runs.", "check_against_measurements": {"summary": "The work of adhesion was compared with published wetting, mostly read at second hand (Harding 1970, Ogino 1973, Li 1992, Gladkikh 2015, and others). Nearly all is of liquid drops, whose works were divided by 0.78, the median ratio of the liquids' measured tensions to the calculated surface energies. On 46 pairs, changes were 0.73 J/m² off, against 0.84 for predicting none, but changes of substrate alone were no better than predicting none, and Fe, Co and Ni on silica came out about 1 J/m² too low. So the least change is supported only for a change of metal. A single contact angle, fitted to all pairs, does better, at 0.60. Pairs that reacted in the laboratory were left out, though some are allowed here, such as Ti on MgO. The angle was not scored, and the height and the barrier are unchecked. Three pairs that were found later, on Y₂O₃ and BaTiO₃, were missed by 0.4 to 0.6 J/m², and leave those figures nearly as they are. Only 16 of the listed crystals were compared, so the rest are unchecked, as are films of Sb, Bi and compounds.", "properties": {"work of adhesion": {"bar": "missed, with an error in a change of 0.73 J/m² where at most 0.45 was allowed, and 73% of signs right where 80% were needed", "least_change_taken_as_resolved": "0.8 J/m²"}}, "failed": {"a work of adhesion's change between two substrates": "an error in a change of 0.68 J/m², against a bar of 0.45 and 0.60 for predicting no change"}}, "work_of_adhesion_J_per_m2": 0.35, "work_to_part_J_per_m2": 0.35, "work_to_part_before_sides_relax_J_per_m2": 0.38, "work_to_part_by_PET_MAD_J_per_m2": 0.14, "given_back_as_sides_relax_J_per_m2": {"film": 0.0, "ceramic": 0.03}, "contact_angle_degrees": 150, "metal_surface_energy_J_per_m2": 2.67, "ceramic_surface_energy_mean_of_both_faces_J_per_m2": 1.27, "first_layer_above_highest_ceramic_atom_angstrom": 2.47, "first_layer_to_nearest_ceramic_atom": {"Rh–F": {"least_angstrom": 2.47, "mean_angstrom": 3.04, "film_atoms": 11, "film_atoms_near_the_least": 3, "near_means_within_angstrom": 0.35}, "Rh–Al": {"least_angstrom": 3.79, "mean_angstrom": 4.14, "film_atoms": 11, "film_atoms_near_the_least": 5, "near_means_within_angstrom": 0.35}}, "in_the_top_angstrom_of_a_cell_of_the_bare_face": "3 F", "area_angstrom2": 69.3, "film_principal_strains": [0.0359, -0.0219], "angle_as_laid_between_film_shortest_in_plane_bond_and_face_shortest_repeat_degrees": 13.2, "k_mesh": [4, 3, 1], "electron_barrier_with_HSE06_edges_eV": 2.07, "ceramic_HSE06_gap_on_its_mesh_eV": 10.71, "barrier_range_over_the_middle_atoms_eV": 0.19, "barrier_definition": "The bulk's HSE06 conduction edge, lined up on the electrostatic potential at the slab's middle atoms, less the slab's r²SCAN+rVV10 Fermi level. The range is the span of those atoms' line-ups. That span is between single sites of a thin, relaxed slab, and isn't the mean's error. In 173 test designs the innermost atoms alone moved the mean by at most about 0.25 eV.", "bulk_HSE06_and_r2SCAN_edges_seconds_on_16_CPUs": 45, "crystals": ["AlF₃ is indexed in R-3c, with a = 4.802 Å, c = 12.491 Å, as DFT relaxed it. It started from the Crystallography Open Database's entry 1000467, which PET-MAD relaxed first."], "structure_relaxed_by_PET_MAD": {"cell_angstrom": [[-6.934, 0.0, 0.0], [-0.568, -9.988, 0.0], [0.0, 0.0, 29.841]], "elements": ["F", "F", "F", "F", "F", "F", "Al", "Al", "Al", "Al", "F", "F", "F", "F", "F", "F", "F", "F", "F", "F", "F", "F", "Al", "Al", "Al", "Al", "F", "F", "F", "F", "F", "F", "F", "F", "F", "F", "F", "F", "Al", "Al", "Al", "Al", "F", "F", "F", "F", "F", "F", "F", "F", "F", "F", "F", "F", "Al", "Al", "Al", "Al", "F", "F", "F", "F", "F", "F", "Rh", "Rh", "Rh", "Rh", "Rh", "Rh", "Rh", "Rh", "Rh", "Rh", "Rh", "Rh", "Rh", "Rh", "Rh", "Rh", "Rh", "Rh", "Rh", "Rh", "Rh", "Rh", "Rh", "Rh", "Rh", "Rh", "Rh", "Rh", "Rh", "Rh", "Rh", "Rh", "Rh", "Rh", "Rh", "Rh", "Rh", "Rh", "Rh", "Rh", "Rh", "Rh", "Rh", "Rh"], "positions_angstrom": [[-4.22, -4.122, 5.5], [-4.504, -9.116, 5.5], [-6.466, -0.872, 5.5], [-6.75, -5.866, 5.5], [-2.018, -4.994, 6.392], [-2.302, -9.988, 6.392], [-7.205, -5.051, 6.85], [-6.921, -0.057, 6.85], [-3.765, -4.937, 6.85], [-4.048, -9.931, 6.85], [-5.485, -4.995, 7.476], [-5.201, -0.0, 7.476], [-0.492, -3.464, 7.646], [-0.776, -8.458, 7.646], [-3.259, -1.53, 7.646], [-3.543, -6.525, 7.646], [-0.434, -1.031, 8.249], [-0.717, -6.025, 8.249], [-3.318, -3.963, 8.248], [-3.602, -8.957, 8.248], [-5.343, -2.497, 8.707], [-5.626, -7.491, 8.707], [-3.616, -2.469, 9.167], [-3.899, -7.464, 9.167], [-7.069, -2.525, 9.167], [-7.353, -7.519, 9.167], [-1.876, -2.497, 9.636], [-2.159, -7.491, 9.636], [-6.81, -3.998, 10.129], [-7.094, -8.992, 10.129], [-3.874, -0.996, 10.129], [-4.158, -5.99, 10.129], [-4.001, -3.452, 10.666], [-4.284, -8.448, 10.665], [-6.686, -1.541, 10.665], [-6.969, -6.536, 10.665], [-2.017, -4.992, 11.12], [-1.733, 0.002, 11.126], [-7.209, -5.021, 11.552], [-6.925, -0.027, 11.555], [-3.76, -4.967, 11.552], [-4.044, -9.962, 11.555], [-5.484, -4.994, 12.055], [-5.768, -9.99, 12.056], [-0.587, -3.523, 12.502], [-0.872, -8.523, 12.514], [-3.157, -1.466, 12.516], [-3.444, -6.464, 12.5], [-0.354, -0.946, 13.134], [-0.642, -5.93, 13.132], [-3.392, -4.055, 13.129], [-3.683, -9.043, 13.131], [-5.335, -2.492, 13.278], [-5.63, -7.493, 13.28], [-3.609, -2.464, 13.879], [-3.901, -7.444, 13.871], [-7.062, -2.544, 13.873], [-7.357, -7.523, 13.874], [-1.869, -2.508, 14.401], [-2.163, -7.493, 14.393], [-4.09, -1.67, 15.267], [-4.366, -6.613, 15.236], [-6.578, -3.363, 15.244], [-6.88, -8.294, 15.273], [-3.293, -7.173, 17.859], [-5.278, -8.99, 17.879], [-4.808, -11.709, 17.832], [-3.758, -4.444, 17.872], [-7.758, -8.088, 17.842], [-7.285, -10.795, 17.874], [-6.812, -13.536, 17.837], [-5.763, -6.264, 17.868], [-2.812, -9.897, 17.865], [-9.274, -12.618, 17.87], [-8.237, -5.352, 17.866], [-2.822, -5.684, 20.008], [-4.815, -7.5, 20.009], [-4.341, -10.224, 20.0], [-3.866, -12.944, 19.999], [-7.28, -6.589, 19.995], [-6.809, -9.316, 20.011], [-6.33, -12.042, 19.992], [-5.295, -4.768, 19.994], [-9.274, -8.396, 19.986], [-8.802, -11.132, 20.007], [-8.328, -13.851, 20.006], [-2.342, -4.191, 22.154], [-4.336, -6.007, 22.154], [-3.861, -8.731, 22.154], [-3.385, -11.455, 22.154], [-6.806, -5.099, 22.154], [-6.33, -7.823, 22.154], [-5.855, -10.547, 22.154], [-5.379, -13.271, 22.154], [-8.8, -6.915, 22.154], [-8.324, -9.639, 22.154], [-7.849, -12.363, 22.154], [-3.354, -7.218, 24.341], [-5.349, -9.034, 24.341], [-4.873, -11.758, 24.341], [-3.83, -4.494, 24.341], [-7.818, -8.126, 24.341], [-7.343, -10.85, 24.341], [-6.867, -13.574, 24.341], [-5.824, -6.31, 24.341], [-2.879, -9.942, 24.341], [-9.337, -12.666, 24.341], [-8.294, -5.402, 24.341]]}, "structure_relaxed_by_DFT": {"cell_angstrom": [[-6.934, 0.0, 0.0], [-0.568, -9.988, 0.0], [0.0, 0.0, 29.841]], "elements": ["F", "F", "F", "F", "F", "F", "Al", "Al", "Al", "Al", "F", "F", "F", "F", "F", "F", "F", "F", "F", "F", "F", "F", "Al", "Al", "Al", "Al", "F", "F", "F", "F", "F", "F", "F", "F", "F", "F", "F", "F", "Al", "Al", "Al", "Al", "F", "F", "F", "F", "F", "F", "F", "F", "F", "F", "F", "F", "Al", "Al", "Al", "Al", "F", "F", "F", "F", "F", "F", "Rh", "Rh", "Rh", "Rh", "Rh", "Rh", "Rh", "Rh", "Rh", "Rh", "Rh", "Rh", "Rh", "Rh", "Rh", "Rh", "Rh", "Rh", "Rh", "Rh", "Rh", "Rh", "Rh", "Rh", "Rh", "Rh", "Rh", "Rh", "Rh", "Rh", "Rh", "Rh", "Rh", "Rh", "Rh", "Rh", "Rh", "Rh", "Rh", "Rh", "Rh", "Rh", "Rh", "Rh"], "positions_angstrom": [[-4.22, -4.122, 5.5], [-4.504, -9.116, 5.5], [-6.466, -0.872, 5.5], [-6.75, -5.866, 5.5], [-2.018, -4.994, 6.392], [-2.302, -9.988, 6.392], [-7.205, -5.051, 6.85], [-6.921, -0.057, 6.85], [-3.765, -4.937, 6.85], [-4.048, -9.931, 6.85], [-5.485, -4.995, 7.476], [-5.201, -0.0, 7.476], [-0.492, -3.464, 7.646], [-0.776, -8.458, 7.646], [-3.259, -1.53, 7.646], [-3.543, -6.525, 7.646], [-0.434, -1.031, 8.249], [-0.717, -6.025, 8.249], [-3.318, -3.963, 8.248], [-3.602, -8.957, 8.248], [-5.343, -2.497, 8.707], [-5.626, -7.491, 8.707], [-3.616, -2.469, 9.167], [-3.899, -7.464, 9.167], [-7.069, -2.525, 9.167], [-7.353, -7.519, 9.167], [-1.876, -2.497, 9.636], [-2.159, -7.491, 9.636], [-6.81, -3.998, 10.129], [-7.094, -8.992, 10.129], [-3.874, -0.996, 10.129], [-4.158, -5.99, 10.129], [-3.995, -3.468, 10.638], [-4.281, -8.465, 10.635], [-6.691, -1.525, 10.638], [-6.973, -6.519, 10.637], [-2.015, -4.99, 11.107], [-1.738, -0.006, 11.113], [-7.213, -5.025, 11.582], [-6.934, -0.032, 11.584], [-3.754, -4.966, 11.578], [-4.041, -9.955, 11.587], [-5.484, -4.996, 12.036], [-5.772, -9.988, 12.036], [-0.575, -3.524, 12.5], [-0.881, -8.516, 12.488], [-3.169, -1.464, 12.514], [-3.461, -6.48, 12.464], [-0.35, -0.979, 13.109], [-0.643, -5.969, 13.102], [-3.389, -4.029, 13.101], [-3.692, -9.003, 13.107], [-5.333, -2.497, 13.313], [-5.647, -7.51, 13.339], [-3.605, -2.451, 13.907], [-3.914, -7.401, 13.897], [-7.06, -2.566, 13.91], [-7.382, -7.558, 13.902], [-1.866, -2.51, 14.397], [-2.183, -7.473, 14.384], [-4.075, -1.484, 15.179], [-4.351, -6.291, 15.06], [-6.586, -3.579, 15.14], [-6.971, -8.589, 15.14], [-3.277, -7.16, 17.655], [-5.264, -8.979, 17.665], [-4.794, -11.696, 17.63], [-3.743, -4.436, 17.656], [-7.738, -8.079, 17.643], [-7.274, -10.793, 17.658], [-6.799, -13.528, 17.63], [-5.748, -6.253, 17.654], [-2.796, -9.882, 17.652], [-9.261, -12.605, 17.658], [-8.223, -5.355, 17.652], [-2.798, -5.67, 19.807], [-4.793, -7.489, 19.804], [-4.318, -10.213, 19.8], [-3.844, -12.934, 19.793], [-7.26, -6.581, 19.789], [-6.786, -9.305, 19.809], [-6.31, -12.033, 19.781], [-5.272, -4.755, 19.795], [-9.254, -8.39, 19.791], [-8.78, -11.12, 19.802], [-8.308, -13.843, 19.801], [-2.318, -4.178, 21.933], [-4.312, -5.994, 21.933], [-3.836, -8.719, 21.933], [-3.361, -11.443, 21.933], [-6.782, -5.086, 21.933], [-6.306, -7.811, 21.933], [-5.831, -10.535, 21.933], [-5.355, -13.259, 21.933], [-8.776, -6.902, 21.933], [-8.3, -9.627, 21.933], [-7.825, -12.351, 21.933], [-3.33, -7.205, 24.121], [-5.324, -9.021, 24.121], [-4.849, -11.745, 24.121], [-3.806, -4.481, 24.121], [-7.794, -8.113, 24.121], [-7.319, -10.837, 24.121], [-6.843, -13.561, 24.121], [-5.8, -6.297, 24.121], [-2.855, -9.929, 24.121], [-9.313, -12.653, 24.121], [-8.27, -5.389, 24.121]]}, "run_times": ["search of a film's placings with PET-MAD (108 atoms): 102 s on 16 vCPUs (AMD EPYC).", "r²SCAN+rVV10 relaxation of a slab, 5 runs (44 to 108 atoms): 33 to 451 s each on 16 vCPUs (AMD EPYC).", "r²SCAN+rVV10 levels of a slab (108 atoms): 145 s on 16 vCPUs (AMD EPYC)."]}